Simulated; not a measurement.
{"formula": "IrAu5Zn6", "space_group": "C2/m", "property": "Bader charges", "method": {"name": "r²SCAN, with Bader's analysis of the density", "program": "our DFT code", "known_error": "In our tests on over 100 crystals, our DFT code's and VASP's mean charges of an element differed by 0.01 e in the median, and by about 0.3 e at most, in perchlorates, where our DFT code's match a calculation with all the electrons."}, "notes": ["A Bader charge is not an oxidation state: in a salt it's usually smaller, and in an alloy it also counts how the atoms share the space.", "Our own script averages the atoms' charges, and gives any maximum of the density on a bond between two like atoms of a non-metal or metalloid to those atoms.", "Electrons between the atoms, as in an electride, count as an atom's unless the density has a maximum there.", "The values leave out spin–orbit coupling."], "structure": {"cell": {"a": 14.219, "b": 5.749, "c": 4.642, "beta": 104.79}, "sites": [["Ir", "2a", 0, 0, 0], ["Au", "2b", 0, 0.5, 0], ["Au", "4i", 0.1732, 0, 0.7294], ["Au", "4i", 0.3334, 0, 0.2979], ["Zn", "4h", 0, 0.2338, 0.5], ["Zn", "8j", 0.1603, 0.2425, 0.2128]], "relaxed_in": "r²SCAN", "starting_structure": "a calculated one from the Alexandria database"}, "values": {"mean_charges_e": {"Ir": -0.81, "Au": -0.56, "Zn": 0.6}, "mean_basin_volumes_Å3": {"Ir": 19.5, "Au": 19.4, "Zn": 11.1}}, "ground_state": {"method": "r²SCAN", "program": "our DFT code", "energy_above_hull_meV_per_atom": 23, "magnetic_order": "none"}, "run_times": {"this_property": ["Our DFT code, r²SCAN single point with Bader charges (12 atoms, 540 k-points): 26 s on 16 vCPUs (Intel Xeon)."]}}